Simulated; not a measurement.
{"formula": "Ca2HfRuO6", "space_group": "P2_1/c", "property": "relaxed structure and formation energy", "method": {"name": "r²SCAN", "program": "dft", "known_error": "On oxides and halides in our tests, it missed measured formation enthalpies by 0.07 eV per atom and volumes by 1% on average. Its competing phases and elements may have used any of our builds. Put on one zero, their energies agreed within 0.13 meV per atom in nine of ten, but about one magnetic run in fifty ended in another state."}, "notes": ["A learned potential took the relaxation's first steps, and DFT finished it. No distortion of lower symmetry was looked for, except any that an order of spins or orbitals brings, so the crystal may be unstable against one.", "The values with spin–orbit coupling rest on a further run, with no atom moved and the spins started along c. All the others leave it out.", "The hull is built from a list of measured and predicted phases of these elements, in the same method. Most of those were relaxed by a learned potential and then loosely by DFT, which in a few left the potential's cell as it was.", "In our tests the cohesive energies of 22 transition metals missed by 0.4 eV per atom on average, and a compound carries its elements' errors in proportion.", "A label such as O1 counts that element's sites, in the structure's order.", "The formation energy is relative to fcc Ca, hcp Hf, hcp Ru and O₂ molecules.", "Our list of phases has no other structure of this formula, so none was compared.", "Without a U, r²SCAN can turn an insulating oxide or halide with moments into a metal.", "The magnetic orders were compared without spin–orbit coupling, which is strong on Ru, and can change which is lowest.", "r²SCAN can give a metal moments that are too large, or that the real one lacks, and can choose the wrong order."], "caution": "Some of these results are doubtful; see the notes after them.", "values": {"formation_energy_eV_per_atom": -2.839, "energy_above_hull_meV_per_atom": 25, "cohesive_energy_eV_per_atom": 6.23, "band_gap_eV": 0.0, "states_at_fermi_level_per_eV_per_atom": 0.08, "unenhanced_sommerfeld_coefficient_mJ_per_K2_per_mol_of_atoms": 0.19, "density_g_per_cm3": 6.29, "volume_Å3_per_atom": 12.04, "magnetic_order": "ferromagnetic", "kind_of_order_is_decided_in_this_method": true, "net_moment_μB_per_formula_unit": 2.0, "formation_energy_with_spin_orbit_eV_per_atom": -2.839, "band_gap_with_spin_orbit_eV": 0.0, "states_at_fermi_level_with_spin_orbit_per_eV_per_atom": 0.09, "dimensions_of_bonding": 3, "is_polar": false, "nearest_neighbours_Å": {"Ru–O": 1.99, "Hf–O": 2.06, "Ca–O": 2.34}, "neighbours": {"Ca": "8 O at 2.34 to 2.78 Å [1 more O at 3.21 Å]", "Hf": "6 O (4 at 2.06 and 2 at 2.07 Å) [HfO₆ octahedron]", "Ru": "6 O (4 at 1.99 and 2 at 2.02 Å) [RuO₆ octahedron]", "O1": "1 Ru at 1.99 Å, 1 Hf at 2.06 Å (Ru–O–Hf 148°) and 2 Ca at 2.34 and 2.43 Å", "O2": "1 Ru at 1.99 Å, 1 Hf at 2.07 Å (Ru–O–Hf 150°) and 3 Ca (1 at 2.37, 1 at 2.60 and 1 at 2.78 Å)", "O3": "1 Ru at 2.02 Å, 1 Hf at 2.06 Å (Ru–O–Hf 149°) and 3 Ca (1 at 2.36, 1 at 2.59 and 1 at 2.72 Å)"}, "shortest_distances_of_other_pairs_Å": {"Ca–Ru": 3.17, "Ca–Hf": 3.19, "Ca–Ca": 3.81, "Hf–Ru": 3.9}, "lowest_mixture_of_other_formulas": [{"formula": "CaHfO3", "space_group": "Pnma", "share_of_atoms": 0.5, "formation_energy_eV_per_atom": -3.654, "structure_is_from": "the Materials Project"}, {"formula": "CaRuO3", "space_group": "Pnma", "share_of_atoms": 0.5, "formation_energy_eV_per_atom": -2.075, "structure_is_from": "the Materials Project"}], "energy_above_that_mixture_meV_per_atom": 25}, "structure": {"cell": {"a": 5.472, "b": 5.635, "c": 9.457, "beta": 124.37}, "sites": [["Ca", "4e", 0.2677, 0.0548, 0.7526], ["Hf", "2a", 0, 0, 0], ["Ru", "2d", 0.5, 0, 0.5], ["O", "4e", 0.1596, 0.028, 0.2561], ["O", "4e", 0.2546, 0.6994, 0.0482], ["O", "4e", 0.3518, 0.2058, 0.0501]], "relaxed_in": "r²SCAN", "before_relaxation": {"source": "a calculated one from the Alexandria database", "space_group": "P2_1/c", "cell": {"a": 5.518, "b": 5.671, "c": 9.6, "beta": 124.69}, "sites": [["Ca", "4e", 0.2637, 0.0513, 0.751], ["Hf", "2a", 0, 0, 0], ["Ru", "2d", 0.5, 0, 0.5], ["O", "4e", 0.1604, 0.0294, 0.2538], ["O", "4e", 0.2549, 0.7022, 0.0493], ["O", "4e", 0.3506, 0.2076, 0.0484]]}}, "notes_on_the_results": {"notes": ["The states at the Fermi level are averaged over about 0.1 eV. Its bands overlap so little that this average may be what gives it most of them, so they and the Sommerfeld coefficient are only rough.", "Through its 8 O, Ca shares faces with 1 Hf and 1 Ru, edges with 4 Ca, 2 Hf and 2 Ru, and corners with 6 Ca, 1 Hf and 1 Ru. Through its 6 O, Hf shares faces with 2 Ca, edges with 4 Ca, and corners with 2 Ca and 6 Ru. Through its 6 O, Ru shares faces with 2 Ca, edges with 4 Ca, and corners with 2 Ca and 6 Hf.", "The gap depends on the magnetic order: on the k-points of the final runs in r²SCAN, an order with opposed spins at +8.0 meV per Ru has a gap of about 0.3 eV, where the given order has none.", "It has no gap, as the valence and conduction bands overlap, by at least 0.04 eV.", "With spin–orbit coupling it has no gap, as the valence and conduction bands, of both spins together, overlap by at least 0.08 eV. Without it there is none, as they overlap by at least 0.04 eV. The two overlaps come from different k-points, so a change in them needn't all be the coupling's."]}, "run_times": {"relaxation_and_ground_state": ["The learned potential PET-MAD, first guess at the structure, which DFT may not use (20 atoms): 11 s on 4 vCPUs (Intel Xeon).", "r²SCAN single point (20 atoms, 36 k-points, spin-polarised): 27 s on 4 vCPUs (AMD EPYC).", "r²SCAN single point, 17 runs: from 13 s (20 atoms, 120 k-points, spin-polarised, light settings) to 4.3 min (40 atoms, 224 k-points, spin-polarised) on 16 vCPUs, summing to 18 min.", "r²SCAN relaxation, 4 runs (spin-polarised): from 36 s (20 atoms, 160 k-points, 6 steps) to 5.5 min (40 atoms, 224 k-points, 10 steps) on 16 vCPUs (AMD EPYC), summing to 12 min.", "r²SCAN single point with band energies, 4 runs (20 atoms, 448 k-points, spin-polarised): from 52 s (bands at 50 k-points) to 67 s (bands at 20 k-points) on 16 vCPUs (AMD EPYC), summing to 4.1 min.", "r²SCAN single point with density of states (20 atoms, 72 k-points, 576-point k-mesh for the density of states, spin-polarised): 34 s on 16 vCPUs (AMD EPYC).", "r²SCAN+SOC single point with density of states (20 atoms, 72 k-points, 576-point k-mesh for the density of states): 6.1 min on 16 vCPUs (AMD EPYC).", "r²SCAN+SOC single point with band energies (20 atoms, 72 k-points, bands at 22 k-points): 2.6 min on 16 vCPUs (AMD EPYC).", "Together these used 12 vCPU-hours."]}}